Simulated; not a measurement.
{"formula": "PbFe2O(BO3)2", "space_group": "R32", "property": "relaxed structure and formation energy", "method": {"name": "r²SCAN+U (U = 2.5 eV on Fe)", "program": "dft", "known_error": "On oxides and halides with a U in our tests, it missed measured formation enthalpies by 0.03 eV per atom and volumes by 1% on average. Its competing phases and elements may have used any of our builds. Put on one zero, their energies agreed within 0.13 meV per atom in nine of ten, but about one magnetic run in fifty ended in another state."}, "notes": ["A learned potential took the relaxation's first steps, and DFT finished it. No distortion of lower symmetry was looked for, except any that an order of spins or orbitals brings, so the crystal may be unstable against one.", "The values with spin–orbit coupling rest on a further run, with no atom moved and the spins started along c. All the others leave it out. In our tests on four compounds of Pb, formation energies lay 0.12 eV per atom below measured enthalpies on average without the coupling, and 0.03 below with it.", "The hull is built from a list of measured and predicted phases of these elements, in the same method. Most of those were relaxed by a learned potential and then loosely by DFT, which in a few left the potential's cell as it was.", "The energies of the metals with a U, and of O₂, F₂ and Cl₂, each have a shift that is fitted to measured formation enthalpies.", "A label such as O1 counts that element's sites, in the structure's order.", "The formation energy is relative to fcc Pb, Fe's fitted energy, α-rhombohedral B and O₂'s fitted energy.", "Our list of phases has no other structure of this formula, so none was compared.", "Its gap is called direct or indirect in the zone of the magnetic cell, which is twice as large as the crystal's primitive cell and folds its bands.", "In our tests on oxides, the gap in r²SCAN with a U missed measured ones by 0.5 eV on average, and was about as often too wide as too narrow.", "r²SCAN+U can choose the wrong magnetic order, or give one to a crystal that really has none."], "caution": "Some of these results are doubtful; see the notes after them.", "values": {"formation_energy_eV_per_atom": -2.006, "energy_above_hull_meV_per_atom": 77, "band_gap_eV": 3.07, "gap_is_direct": false, "least_direct_gap_eV": 3.09, "density_g_per_cm3": 4.07, "volume_Å3_per_atom": 15.37, "magnetic_order": "antiferromagnetic", "kind_of_order_is_decided_in_this_method": true, "net_moment_μB_per_formula_unit": 0.0, "formation_energy_with_spin_orbit_eV_per_atom": -1.976, "band_gap_with_spin_orbit_eV": 2.99, "dimensions_of_bonding": 3, "is_polar": false, "nearest_neighbours_Å": {"B–O": 1.37, "Fe–O": 1.78, "Pb–O": 2.57}, "neighbours": {"Pb": "6 O at 2.57 Å [PbO₆ trigonal prism]", "Fe": "4 O (1 at 1.78 and 3 at 1.91 Å) [FeO₄ tetrahedron, angles 104 to 114°]", "B": "3 O at 1.37 Å", "O1": "2 Fe at 1.78 Å (180° apart)", "O2": "1 B at 1.37 Å, 1 Fe at 1.91 Å (B–O–Fe 133°) and 1 Pb at 2.57 Å"}, "shortest_distances_of_other_pairs_Å": {"Fe–Fe": 3.55, "Pb–Fe": 3.78}, "lowest_mixture_of_other_formulas": [{"formula": "PbFeO(BO3)", "space_group": "Pnma", "share_of_atoms": 0.389, "formation_energy_eV_per_atom": -1.988, "structure_is_from": "the Materials Project"}, {"formula": "PbB4O7", "space_group": "Pmn2_1", "share_of_atoms": 0.333, "formation_energy_eV_per_atom": -2.51, "structure_is_from": "the Materials Project"}, {"formula": "Fe2O3", "space_group": "R-3c", "share_of_atoms": 0.278, "formation_energy_eV_per_atom": -1.703, "structure_is_from": "the Materials Project"}], "energy_above_that_mixture_meV_per_atom": 77}, "structure": {"cell": {"a": 5.052, "c": 25.03}, "sites": [["Pb", "3a", 0, 0, 0], ["Fe", "6c", 0, 0, 0.4291], ["B", "6c", 0, 0, 0.2673], ["O", "3b", 0, 0, 0.5], ["O", "18f", 0.0388, 0.289, 0.2689]], "relaxed_in": "r²SCAN+U (U = 2.5 eV on Fe)", "before_relaxation": {"source": "a calculated one from the Alexandria database", "space_group": "R32", "cell": {"a": 5.094, "c": 25.575}, "sites": [["Pb", "3a", 0, 0, 0], ["Fe", "6c", 0, 0, 0.4289], ["B", "6c", 0, 0, 0.2678], ["O", "3b", 0, 0, 0.5], ["O", "18f", 0.0393, 0.2891, 0.2693]]}}, "notes_on_the_results": {"notes": ["Through its 6 O, Pb shares corners with 6 Fe and 6 B. Through its 4 O, Fe shares corners with 3 Pb, 1 Fe (Fe–O–Fe 180°) and 3 B. Through its 3 O, B shares corners with 3 Pb and 3 Fe.", "In its magnetic order, a distortion shifts atoms by up to 0.02 Å, which is averaged out in the structure that is given.", "Occupations of the d shells' natural orbitals, out of 1 for each spin, with U = 2.5 eV on Fe: Fe, majority 1.00, 0.99 × 4 and minority 0.22 × 2, 0.21, 0.10 × 2."]}, "run_times": {"relaxation_and_ground_state": ["The learned potential PET-OMat, first guess at the structure, which DFT may not use (12 atoms): 12 s on 4 vCPUs (AMD EPYC).", "r²SCAN+U single point, 13 runs: from 9 s (12 atoms, 32 k-points, light settings) to 30 s (12 atoms, 242 k-points, spin-polarised) on 4 vCPUs (Intel Xeon), summing to 3.7 min.", "r²SCAN+U single point, 2 runs (24 atoms, 120 k-points, spin-polarised): 34 to 37 s each on 16 vCPUs (Intel Xeon).", "r²SCAN+U relaxation (12 atoms, 49 k-points, spin-polarised, 7 steps): 40 s on 4 vCPUs (Intel Xeon).", "r²SCAN+U relaxation, 2 runs (24 atoms, 24 k-points, spin-polarised, 6 steps): 21 to 22 s each on 16 vCPUs (Intel Xeon).", "r²SCAN+U single point with band energies, 4 runs (24 atoms, spin-polarised): from 6 s (16 k-points, bands at 14 k-points) to 46 s (120 k-points, bands at 30 k-points) on 16 vCPUs, summing to 1.8 min.", "r²SCAN+U+SOC single point with band energies (24 atoms, 16 k-points, bands at 14 k-points): 35 s on 16 vCPUs (Intel Xeon).", "Together these used 87 vCPU-minutes."]}}